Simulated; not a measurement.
{"material": "amorphous Al₀.₆Nb₀.₄O₁.₉ on GaAs", "family": "amorphous insulators on silicon, germanium and other cubic channels", "design": {"channel": "GaAs", "host": "Al", "guest": "Nb", "share": 0.4, "nitrogen": 0}, "what": "one periodic stack of amorphous Al₀.₆Nb₀.₄O₁.₉ and GaAs(001), with two interfaces", "formula": "Al29Ga48Nb19As40O103", "method": "A stack is periodic, with two abrupt interfaces on GaAs(001), and has no native oxide, interlayer, hydrogen or fixed charge. Both of the channel's faces end in Ga. The insulator has just enough extra anions to take the electrons of the faces' cut bonds. The insulator was melted and quenched between the faces by the learned potential PET-MAD, with every mass set to 25 u, under restraints that keep the channel whole, its back bonds free of anions, the anions apart and the film unpolarised. Then r²SCAN relaxed it for up to about eight steps at one k-point, with the channel's inner planes held, and lined up the two sides by the potentials at their atoms. The insulator's edges are medians over 6 cells of the glass alone, which PET-MAD quenched and r²SCAN relaxed. They are from PBE0 with 1/ε∞ of exact exchange, in one snapshot of PET-MAD's zero-point and 300 K vibrations. The channel's edges are HSE06's at r²SCAN's lattice, with the valence edge raised as spin–orbit coupling raises r²SCAN's. The code is our DFT code, but for the channel's lattice and spin–orbit shift and the glass's ε∞, which are VASP's.", "check_against_measurements": {"summary": "This method failed its check, against internal photoemission from one group on 12 channels and photoemission from seven groups on silicon. Between channels, a change in the insulator's conduction edge over the channel's valence edge was 0.68 eV off (root mean square), where 0.5 was allowed and predicting no change gives 0.70. A change of insulator was 0.69 eV off for electrons, against 0.64, and 0.87 for holes, against 0.92. Without silica, both were about twice as far off as predicting no change. Against internal photoemission, the conduction edges of insulators other than silica lay 0.5 eV too low on silicon, on average, and 0.5 eV too high on germanium. Barriers for holes were 0.7 eV too high on average, and Al₂O₃'s and HfO₂'s on silicon 0.9 to 2.3 eV too high. Nine of the alloy channels weren't compared, SiGe among them. The channel's gap, which the barrier for electrons subtracts, is unchecked, as are the density, the permittivity and the bonds.", "properties": {}}, "caveats": ["The potential feels no long-range field, and it sets where the ions near the interface end up, and so the interface's dipole. Melting eight pairs again in r²SCAN moved their mean barriers by up to 0.7 eV, and the standard errors leave that out.", "A stack has a gap if r²SCAN gives it over 0.3 eV at its one k-point. The others are averaged in, and the mean is unsound if they are the majority.", "By our own rule, a cell is partly crystallised if its cations' strongest Bragg peak is over half a perfect crystal's. Glassy ones have 0.15 to 0.4 of it, and some lie between.", "The hybrid's gaps of these glasses can miss those of real films by about 2 eV either way. Silica's is 9.9 eV against a measured 8.9 (Afanas'ev and Stesmans, 2000)."], "against_photoemission": "This very pair wasn't compared. In the check's Al₂O₃ on GaAs, the insulator's conduction edge over the channel's valence edge is 0.12 eV below one group's measured value, and the barrier for holes is 1.19 eV above what follows from that group's gap of the insulator. This design may miss by another amount.", "this_stack": {"electron_barrier_ev": 0.794, "hole_barrier_ev": 4.26, "r2scan_gap_at_one_k_point_ev": 1.143}, "mean_of_all_stacks": {"electron_barrier_ev": 1.296, "hole_barrier_ev": 3.758, "percent_with_a_gap": 100.0}, "partly_crystallised": false, "strongest_bragg_peak_of_the_cations": 0.232, "mean_atom_of_the_channel_faces": {"bonds_to_insulator_anions": 2.188, "bonds_to_insulator_cations": 0.125, "bonds_along_the_face": 0.0, "share_with_under_four_bonds": 0.0}, "largest_force_left_ev_angstrom": 0.092, "quench_ps": 14.4, "structure_from_learned_potential": {"lattice_angstrom": [[11.336, 0.0, 0.0], [0.0, 11.336, 0.0], [0.0, 0.0, 32.298]], "sites_fractional": [["Ga", 0.9895, 0.9693, 0.4385], ["Ga", 0.276, 0.2656, 0.4417], ["Ga", 0.0222, 0.5246, 0.4401], ["Ga", 0.2365, 0.7333, 0.4358], ["Ga", 0.5096, 0.0414, 0.4399], ["Ga", 0.7441, 0.2278, 0.4454], ["Ga", 0.534, 0.5164, 0.428], ["Ga", 0.7658, 0.7566, 0.4389], ["As", 0.1351, 0.3821, 0.3986], ["As", 0.3736, 0.1338, 0.3921], ["As", 0.1275, 0.8703, 0.3926], ["As", 0.3803, 0.6284, 0.3936], ["As", 0.639, 0.3658, 0.3914], ["As", 0.8822, 0.1239, 0.3973], ["As", 0.6307, 0.8901, 0.3999], ["As", 0.8843, 0.6297, 0.3944], ["Ga", 0.0055, 0.2535, 0.3535], ["Ga", 0.2519, 0.0022, 0.3507], ["Ga", 0.002, 0.7507, 0.349], ["Ga", 0.2525, 0.5021, 0.3509], ["Ga", 0.5019, 0.2544, 0.3494], ["Ga", 0.7538, 0.0039, 0.3522], ["Ga", 0.5079, 0.7613, 0.353], ["Ga", 0.755, 0.5031, 0.3508], ["As", 0.125, 0.125, 0.3071], ["As", 0.375, 0.375, 0.3071], ["As", 0.125, 0.625, 0.3071], ["As", 0.375, 0.875, 0.3071], ["As", 0.625, 0.125, 0.3071], ["As", 0.875, 0.375, 0.3071], ["As", 0.625, 0.625, 0.3071], ["As", 0.875, 0.875, 0.3071], ["Ga", 0.0, 0.0, 0.2632], ["Ga", 0.25, 0.25, 0.2632], ["Ga", 0.0, 0.5, 0.2632], ["Ga", 0.25, 0.75, 0.2632], ["Ga", 0.5, 0.0, 0.2632], ["Ga", 0.75, 0.25, 0.2632], ["Ga", 0.5, 0.5, 0.2632], ["Ga", 0.75, 0.75, 0.2632], ["As", 0.125, 0.375, 0.2194], ["As", 0.375, 0.125, 0.2194], ["As", 0.125, 0.875, 0.2194], ["As", 0.375, 0.625, 0.2194], ["As", 0.625, 0.375, 0.2194], ["As", 0.875, 0.125, 0.2194], ["As", 0.625, 0.875, 0.2194], ["As", 0.875, 0.625, 0.2194], ["Ga", 0.0, 0.25, 0.1755], ["Ga", 0.25, 0.0, 0.1755], ["Ga", 0.0, 0.75, 0.1755], ["Ga", 0.25, 0.5, 0.1755], ["Ga", 0.5, 0.25, 0.1755], ["Ga", 0.75, 0.0, 0.1755], ["Ga", 0.5, 0.75, 0.1755], ["Ga", 0.75, 0.5, 0.1755], ["As", 0.125, 0.125, 0.1316], ["As", 0.375, 0.375, 0.1316], ["As", 0.125, 0.625, 0.1316], ["As", 0.375, 0.875, 0.1316], ["As", 0.625, 0.125, 0.1316], ["As", 0.875, 0.375, 0.1316], ["As", 0.625, 0.625, 0.1316], ["As", 0.875, 0.875, 0.1316], ["Ga", 0.9978, 0.0034, 0.0872], ["Ga", 0.2466, 0.2505, 0.0864], ["Ga", 0.0003, 0.506, 0.0851], ["Ga", 0.2448, 0.7512, 0.0866], ["Ga", 0.506, 0.0013, 0.0854], ["Ga", 0.7481, 0.2512, 0.0883], ["Ga", 0.4922, 0.5103, 0.0892], ["Ga", 0.7474, 0.7518, 0.0848], ["As", 0.122, 0.3775, 0.0401], ["As", 0.3793, 0.1315, 0.0429], ["As", 0.1223, 0.8776, 0.0419], ["As", 0.3762, 0.6356, 0.0425], ["As", 0.6225, 0.3914, 0.0485], ["As", 0.8865, 0.1436, 0.0467], ["As", 0.634, 0.883, 0.0381], ["As", 0.8779, 0.6365, 0.0375], ["Ga", 0.9614, 0.3109, 0.9917], ["Ga", 0.2637, 0.9952, 0.0005], ["Ga", 0.9857, 0.7866, 0.9897], ["Ga", 0.2742, 0.4865, 0.0011], ["Ga", 0.4913, 0.2809, 0.0047], ["Ga", 0.7831, 0.0148, 0.9995], ["Ga", 0.4684, 0.7938, 0.9981], ["Ga", 0.7515, 0.4973, 0.9995], ["O", 0.3523, 0.8155, 0.834], ["O", 0.1473, 0.6696, 0.8737], ["O", 0.5509, 0.7537, 0.6569], ["Al", 0.3439, 0.6772, 0.8129], ["Al", 0.6092, 0.7549, 0.8154], ["O", 0.4029, 0.2981, 0.4757], ["Al", 0.5717, 0.3139, 0.787], ["Al", 0.7837, 0.6451, 0.7508], ["O", 0.2265, 0.9173, 0.7654], ["Al", 0.5755, 0.3113, 0.5932], ["O", 0.5117, 0.6464, 0.5679], ["Nb", 0.8477, 0.4552, 0.533], ["O", 0.9254, 0.2697, 0.7459], ["O", 0.2958, 0.0701, 0.8354], ["Al", 0.0428, 0.2804, 0.7878], ["Nb", 0.6082, 0.6354, 0.506], ["O", 0.277, 0.7754, 0.4902], ["O", 0.7546, 0.6986, 0.8002], ["Nb", 0.3908, 0.5291, 0.581], ["O", 0.1011, 0.9871, 0.4811], ["O", 0.5957, 0.1686, 0.4623], ["O", 0.5089, 0.7144, 0.9501], ["O", 0.4756, 0.0368, 0.7001], ["Al", 0.3685, 0.9347, 0.6876], ["O", 0.8019, 0.0257, 0.7348], ["O", 0.1006, 0.9105, 0.8352], ["O", 0.3638, 0.8946, 0.9771], ["O", 0.8177, 0.495, 0.7558], ["Al", 0.3295, 0.0034, 0.5921], ["Nb", 0.3132, 0.232, 0.8396], ["Nb", 0.593, 0.6232, 0.9156], ["O", 0.7172, 0.0989, 0.9595], ["O", 0.3991, 0.9158, 0.6338], ["O", 0.7118, 0.5703, 0.9502], ["Al", 0.2585, 0.9261, 0.8192], ["Al", 0.8626, 0.6615, 0.8385], ["O", 0.1748, 0.2983, 0.8194], ["O", 0.2776, 0.0858, 0.5477], ["O", 0.6469, 0.1759, 0.7801], ["O", 0.6682, 0.3812, 0.8217], ["O", 0.3531, 0.6442, 0.6249], ["O", 0.7995, 0.3464, 0.9821], ["Nb", 0.1438, 0.1039, 0.517], ["O", 0.4767, 0.3896, 0.5584], ["Al", 0.1971, 0.7693, 0.7372], ["Al", 0.7793, 0.9185, 0.5984], ["O", 0.782, 0.9735, 0.5396], ["O", 0.8531, 0.0313, 0.8193], ["O", 0.9695, 0.9596, 0.6427], ["O", 0.2869, 0.5669, 0.5406], ["O", 0.5154, 0.7655, 0.4996], ["O", 0.1962, 0.3682, 0.6924], ["O", 0.6296, 0.8707, 0.5898], ["Nb", 0.0588, 0.803, 0.8813], ["O", 0.1868, 0.6195, 0.7024], ["O", 0.5913, 0.1955, 0.6339], ["O", 0.8766, 0.3005, 0.5502], ["O", 0.0085, 0.7116, 0.6361], ["Al", 0.7192, 0.2456, 0.9481], ["Nb", 0.9483, 0.8117, 0.6737], ["O", 0.0674, 0.11, 0.7842], ["Al", 0.8418, 0.8437, 0.5187], ["Nb", 0.8039, 0.3753, 0.8531], ["Al", 0.7472, 0.2069, 0.6334], ["O", 0.3807, 0.3809, 0.9768], ["O", 0.4353, 0.5524, 0.7017], ["O", 0.5351, 0.4422, 0.6317], ["Al", 0.1261, 0.0099, 0.7392], ["O", 0.6985, 0.5264, 0.5421], ["Al", 0.5275, 0.58, 0.7454], ["O", 0.7939, 0.0861, 0.6041], ["O", 0.032, 0.0888, 0.7052], ["O", 0.0688, 0.8522, 0.7158], ["O", 0.0776, 0.4649, 0.8699], ["O", 0.2288, 0.0173, 0.6914], ["Al", 0.6909, 0.4776, 0.6345], ["Nb", 0.8469, 0.3929, 0.7131], ["O", 0.4324, 0.2741, 0.8044], ["O", 0.873, 0.8056, 0.5716], ["O", 0.899, 0.7832, 0.8697], ["O", 0.9567, 0.1917, 0.9537], ["O", 0.826, 0.2262, 0.679], ["O", 0.7463, 0.6134, 0.6387], ["Nb", 0.1095, 0.0474, 0.6479], ["O", 0.889, 0.8675, 0.4662], ["Al", 0.117, 0.485, 0.7149], ["Al", 0.3293, 0.6481, 0.679], ["O", 0.7554, 0.7274, 0.4993], ["O", 0.9734, 0.4656, 0.6904], ["Nb", 0.0827, 0.5459, 0.9238], ["O", 0.126, 0.2064, 0.6317], ["Al", 0.8939, 0.1383, 0.7168], ["O", 0.6188, 0.7136, 0.8671], ["O", 0.3281, 0.79, 0.7042], ["O", 0.1844, 0.9635, 0.6084], ["Nb", 0.1314, 0.5337, 0.8197], ["Nb", 0.8439, 0.1346, 0.5427], ["Al", 0.4736, 0.1471, 0.6642], ["O", 0.2143, 0.6782, 0.7809], ["O", 0.0925, 0.439, 0.7677], ["O", 0.6489, 0.6566, 0.7238], ["O", 0.4089, 0.9855, 0.4769], ["O", 0.8243, 0.5346, 0.8665], ["O", 0.1635, 0.2294, 0.4822], ["O", 0.5647, 0.2838, 0.9509], ["O", 0.6263, 0.9022, 0.7978], ["O", 0.5175, 0.4952, 0.4872], ["O", 0.6127, 0.2242, 0.5475], ["Al", 0.1875, 0.6663, 0.5151], ["Nb", 0.2665, 0.2929, 0.6485], ["O", 0.0024, 0.4395, 0.9543], ["O", 0.2871, 0.4098, 0.6119], ["Nb", 0.0305, 0.0542, 0.9386], ["O", 0.0117, 0.6946, 0.9408], ["O", 0.6924, 0.4156, 0.6864], ["O", 0.1384, 0.62, 0.464], ["O", 0.2247, 0.543, 0.9497], ["O", 0.1089, 0.8952, 0.9235], ["O", 0.9927, 0.6284, 0.8109], ["Al", 0.6985, 0.7216, 0.6725], ["O", 0.8355, 0.1479, 0.4871], ["O", 0.3603, 0.2855, 0.8913], ["O", 0.3929, 0.8849, 0.5608], ["O", 0.4214, 0.2893, 0.6823], ["O", 0.1716, 0.0857, 0.9642], ["Al", 0.0071, 0.0422, 0.8301], ["O", 0.8565, 0.7198, 0.7115], ["O", 0.2956, 0.5367, 0.8303], ["O", 0.7308, 0.3485, 0.6072], ["O", 0.9284, 0.3058, 0.8247], ["O", 0.9264, 0.546, 0.5709], ["O", 0.3561, 0.1426, 0.6262], ["O", 0.7637, 0.2871, 0.8978], ["O", 0.5029, 0.4916, 0.9038], ["O", 0.0059, 0.1029, 0.5515], ["O", 0.0208, 0.0858, 0.8815], ["Al", 0.9756, 0.691, 0.5821], ["Al", 0.447, 0.3636, 0.9267], ["Nb", 0.4967, 0.7943, 0.6048], ["O", 0.9314, 0.4813, 0.4848], ["Nb", 0.7223, 0.0313, 0.7853], ["O", 0.0833, 0.7187, 0.5469], ["O", 0.4935, 0.6633, 0.7903], ["O", 0.5484, 0.4215, 0.7473], ["O", 0.7085, 0.3547, 0.4836], ["Al", 0.3973, 0.8637, 0.5069], ["O", 0.7841, 0.8485, 0.6519], ["Al", 0.5174, 0.4146, 0.6895], ["O", 0.9208, 0.9372, 0.9708], ["O", 0.6454, 0.6276, 0.4459], ["Nb", 0.5511, 0.3135, 0.5016]]}, "structure_after_r2scan": {"lattice_angstrom": [[11.336, 0.0, 0.0], [0.0, 11.336, 0.0], [0.0, 0.0, 32.298]], "sites_fractional": [["Ga", 0.987, 0.9594, 0.4391], ["Ga", 0.2708, 0.2565, 0.4411], ["Ga", 0.0168, 0.5146, 0.4408], ["Ga", 0.2315, 0.725, 0.4367], ["Ga", 0.5074, 0.0315, 0.4409], ["Ga", 0.7455, 0.2205, 0.4479], ["Ga", 0.5288, 0.5063, 0.4276], ["Ga", 0.7631, 0.7486, 0.439], ["As", 0.1332, 0.377, 0.3987], ["As", 0.3729, 0.1263, 0.3928], ["As", 0.1268, 0.8648, 0.393], ["As", 0.3778, 0.6238, 0.3945], ["As", 0.6395, 0.3586, 0.3926], ["As", 0.8824, 0.1191, 0.399], ["As", 0.6299, 0.8846, 0.4006], ["As", 0.8822, 0.6226, 0.3948], ["Ga", 0.0032, 0.2502, 0.3534], ["Ga", 0.2495, 0.9989, 0.3505], ["Ga", 0.9992, 0.7469, 0.3493], ["Ga", 0.2502, 0.4996, 0.3509], ["Ga", 0.5, 0.2508, 0.3498], ["Ga", 0.752, 0.0016, 0.3525], ["Ga", 0.5058, 0.7581, 0.3531], ["Ga", 0.7515, 0.4989, 0.3509], ["As", 0.125, 0.125, 0.3071], ["As", 0.375, 0.375, 0.3071], ["As", 0.125, 0.625, 0.3071], ["As", 0.375, 0.875, 0.3071], ["As", 0.625, 0.125, 0.3071], ["As", 0.875, 0.375, 0.3071], ["As", 0.625, 0.625, 0.3071], ["As", 0.875, 0.875, 0.3071], ["Ga", 0.0, 0.0, 0.2632], ["Ga", 0.25, 0.25, 0.2632], ["Ga", 0.0, 0.5, 0.2632], ["Ga", 0.25, 0.75, 0.2632], ["Ga", 0.5, 0.0, 0.2632], ["Ga", 0.75, 0.25, 0.2632], ["Ga", 0.5, 0.5, 0.2632], ["Ga", 0.75, 0.75, 0.2632], ["As", 0.125, 0.375, 0.2194], ["As", 0.375, 0.125, 0.2194], ["As", 0.125, 0.875, 0.2194], ["As", 0.375, 0.625, 0.2194], ["As", 0.625, 0.375, 0.2194], ["As", 0.875, 0.125, 0.2194], ["As", 0.625, 0.875, 0.2194], ["As", 0.875, 0.625, 0.2194], ["Ga", 0.0, 0.25, 0.1755], ["Ga", 0.25, 0.0, 0.1755], ["Ga", 0.0, 0.75, 0.1755], ["Ga", 0.25, 0.5, 0.1755], ["Ga", 0.5, 0.25, 0.1755], ["Ga", 0.75, 0.0, 0.1755], ["Ga", 0.5, 0.75, 0.1755], ["Ga", 0.75, 0.5, 0.1755], ["As", 0.125, 0.125, 0.1316], ["As", 0.375, 0.375, 0.1316], ["As", 0.125, 0.625, 0.1316], ["As", 0.375, 0.875, 0.1316], ["As", 0.625, 0.125, 0.1316], ["As", 0.875, 0.375, 0.1316], ["As", 0.625, 0.625, 0.1316], ["As", 0.875, 0.875, 0.1316], ["Ga", 0.9999, 0.0011, 0.0875], ["Ga", 0.2463, 0.25, 0.0872], ["Ga", 0.0002, 0.5041, 0.0855], ["Ga", 0.2452, 0.7499, 0.087], ["Ga", 0.5053, 0.9989, 0.0861], ["Ga", 0.7473, 0.251, 0.089], ["Ga", 0.492, 0.5096, 0.0895], ["Ga", 0.7479, 0.7492, 0.0852], ["As", 0.1174, 0.3708, 0.0414], ["As", 0.3738, 0.1246, 0.044], ["As", 0.1201, 0.872, 0.0418], ["As", 0.3723, 0.6301, 0.0427], ["As", 0.6184, 0.3858, 0.0489], ["As", 0.8811, 0.1368, 0.0473], ["As", 0.6309, 0.877, 0.039], ["As", 0.8736, 0.6282, 0.0375], ["Ga", 0.9526, 0.294, 0.9947], ["Ga", 0.261, 0.9878, 0.0006], ["Ga", 0.9806, 0.7764, 0.9912], ["Ga", 0.2682, 0.4782, 0.0027], ["Ga", 0.4856, 0.2721, 0.0068], ["Ga", 0.7778, 0.0043, 0.0008], ["Ga", 0.465, 0.7864, 0.9996], ["Ga", 0.7471, 0.4857, 0.9992], ["O", 0.3366, 0.7943, 0.8357], ["O", 0.1345, 0.6506, 0.8741], ["O", 0.5426, 0.7397, 0.659], ["Al", 0.3293, 0.6557, 0.8147], ["Al", 0.5958, 0.7325, 0.8162], ["O", 0.3946, 0.2836, 0.4779], ["Al", 0.5579, 0.2893, 0.7888], ["Al", 0.769, 0.6222, 0.7519], ["O", 0.2106, 0.8954, 0.767], ["Al", 0.5551, 0.2924, 0.5946], ["O", 0.5031, 0.6282, 0.5723], ["Nb", 0.8391, 0.4317, 0.5321], ["O", 0.9103, 0.2461, 0.7466], ["O", 0.2808, 0.0487, 0.8379], ["Al", 0.029, 0.2575, 0.7891], ["Nb", 0.6081, 0.6191, 0.5055], ["O", 0.272, 0.7643, 0.4918], ["O", 0.741, 0.6759, 0.8014], ["Nb", 0.3777, 0.5144, 0.5829], ["O", 0.0992, 0.9708, 0.4825], ["O", 0.5937, 0.1617, 0.4628], ["O", 0.5024, 0.7011, 0.9522], ["O", 0.4613, 0.0153, 0.7026], ["Al", 0.3571, 0.911, 0.6893], ["O", 0.7893, 0.0022, 0.7346], ["O", 0.0862, 0.889, 0.8367], ["O", 0.3663, 0.8913, 0.9778], ["O", 0.8034, 0.472, 0.7566], ["Al", 0.3205, 0.9816, 0.5936], ["Nb", 0.2993, 0.2102, 0.8426], ["Nb", 0.5805, 0.607, 0.9171], ["O", 0.7106, 0.0863, 0.9607], ["O", 0.3888, 0.8951, 0.6356], ["O", 0.7041, 0.5558, 0.9498], ["Al", 0.2426, 0.9049, 0.821], ["Al", 0.85, 0.6411, 0.8395], ["O", 0.161, 0.2742, 0.8212], ["O", 0.2778, 0.0671, 0.5492], ["O", 0.6342, 0.1525, 0.7809], ["O", 0.6543, 0.3584, 0.8229], ["O", 0.3373, 0.6226, 0.628], ["O", 0.7917, 0.3328, 0.9825], ["Nb", 0.1478, 0.0884, 0.5167], ["O", 0.4666, 0.3824, 0.5596], ["Al", 0.1818, 0.7475, 0.7392], ["Al", 0.7728, 0.8994, 0.5978], ["O", 0.7875, 0.9549, 0.5413], ["O", 0.8386, 0.0064, 0.8195], ["O", 0.9618, 0.9363, 0.6433], ["O", 0.2762, 0.5557, 0.5422], ["O", 0.512, 0.7479, 0.5033], ["O", 0.1838, 0.348, 0.6938], ["O", 0.6219, 0.8555, 0.5905], ["Nb", 0.0454, 0.7827, 0.8841], ["O", 0.1708, 0.598, 0.705], ["O", 0.5757, 0.1731, 0.6348], ["O", 0.8683, 0.2802, 0.5547], ["O", 0.9961, 0.6868, 0.6372], ["Al", 0.7083, 0.2331, 0.9496], ["Nb", 0.9348, 0.7893, 0.6738], ["O", 0.0523, 0.0869, 0.7848], ["Al", 0.8442, 0.825, 0.5191], ["Nb", 0.7911, 0.3554, 0.8536], ["Al", 0.7317, 0.1874, 0.6331], ["O", 0.3722, 0.3691, 0.9794], ["O", 0.419, 0.5296, 0.7044], ["O", 0.5176, 0.422, 0.6343], ["Al", 0.1106, 0.9869, 0.7401], ["O", 0.6954, 0.517, 0.5429], ["Al", 0.5126, 0.5556, 0.7476], ["O", 0.7865, 0.0687, 0.6045], ["O", 0.0193, 0.0667, 0.7055], ["O", 0.0525, 0.8289, 0.7175], ["O", 0.065, 0.4452, 0.872], ["O", 0.216, 0.9927, 0.6929], ["Al", 0.6737, 0.4565, 0.6361], ["Nb", 0.8326, 0.3694, 0.7139], ["O", 0.4201, 0.2498, 0.8078], ["O", 0.8623, 0.7813, 0.5728], ["O", 0.8868, 0.7623, 0.8707], ["O", 0.9567, 0.1792, 0.9548], ["O", 0.8106, 0.2043, 0.6792], ["O", 0.7325, 0.5905, 0.6415], ["Nb", 0.1014, 0.0255, 0.6486], ["O", 0.8873, 0.8561, 0.4667], ["Al", 0.1018, 0.4621, 0.7165], ["Al", 0.3136, 0.6255, 0.6816], ["O", 0.7547, 0.7128, 0.4989], ["O", 0.9591, 0.4435, 0.6916], ["Nb", 0.0729, 0.5294, 0.9259], ["O", 0.1133, 0.1859, 0.6334], ["Al", 0.8801, 0.1159, 0.7164], ["O", 0.6044, 0.6947, 0.868], ["O", 0.3136, 0.7676, 0.7063], ["O", 0.1754, 0.9407, 0.6092], ["Nb", 0.1169, 0.5117, 0.8217], ["Nb", 0.8534, 0.1149, 0.5445], ["Al", 0.4598, 0.1245, 0.6661], ["O", 0.1994, 0.6566, 0.7829], ["O", 0.0788, 0.4143, 0.7691], ["O", 0.6331, 0.6321, 0.7257], ["O", 0.4128, 0.9713, 0.4794], ["O", 0.8111, 0.5143, 0.8671], ["O", 0.1622, 0.2154, 0.4825], ["O", 0.5542, 0.2699, 0.9525], ["O", 0.613, 0.8783, 0.797], ["O", 0.5165, 0.4792, 0.4868], ["O", 0.5821, 0.2061, 0.5487], ["Al", 0.1794, 0.6561, 0.5156], ["Nb", 0.2531, 0.2729, 0.6497], ["O", 0.9943, 0.4273, 0.9579], ["O", 0.2752, 0.3878, 0.6123], ["Nb", 0.0246, 0.04, 0.9395], ["O", 0.0028, 0.6797, 0.9418], ["O", 0.6763, 0.3918, 0.6879], ["O", 0.1316, 0.612, 0.4645], ["O", 0.2161, 0.5304, 0.9508], ["O", 0.099, 0.8774, 0.9252], ["O", 0.978, 0.6051, 0.8113], ["Al", 0.688, 0.7012, 0.6747], ["O", 0.836, 0.1323, 0.4897], ["O", 0.3445, 0.2657, 0.8944], ["O", 0.3858, 0.8641, 0.5628], ["O", 0.4071, 0.2665, 0.6841], ["O", 0.1694, 0.0717, 0.9623], ["Al", 0.9926, 0.0195, 0.8312], ["O", 0.8363, 0.7019, 0.7122], ["O", 0.2812, 0.5146, 0.8318], ["O", 0.7105, 0.3288, 0.6078], ["O", 0.9152, 0.2841, 0.8256], ["O", 0.918, 0.5224, 0.5706], ["O", 0.3408, 0.1205, 0.6288], ["O", 0.7528, 0.2701, 0.8989], ["O", 0.4876, 0.4762, 0.9064], ["O", 0.0148, 0.0885, 0.5538], ["O", 0.0064, 0.0656, 0.8822], ["Al", 0.9646, 0.6669, 0.5826], ["Al", 0.4335, 0.3469, 0.9289], ["Nb", 0.4912, 0.7765, 0.6059], ["O", 0.9293, 0.4596, 0.4856], ["Nb", 0.7093, 0.0074, 0.785], ["O", 0.0716, 0.7019, 0.5476], ["O", 0.4789, 0.6406, 0.792], ["O", 0.5328, 0.3966, 0.7491], ["O", 0.7112, 0.3394, 0.4894], ["Al", 0.3954, 0.8481, 0.5084], ["O", 0.775, 0.8283, 0.652], ["Al", 0.5014, 0.3922, 0.6914], ["O", 0.9148, 0.9263, 0.9727], ["O", 0.6413, 0.6169, 0.4459], ["Nb", 0.5422, 0.2979, 0.502]]}, "definitions": "The barrier for holes is the channel's valence edge less the insulator's, and that for electrons is the insulator's conduction edge less the channel's. By our own rule, the glass's valence edge passes over one filled level for every 20 anions, which in oxides usually puts it 0.2 to 0.7 eV under the highest, and with nitrogen can put it further. Its conduction edge passes over up to as many empty levels that are spread over fewer than ten atoms.", "run_times": ["r²SCAN and HSE06 on the channel's crystal in our DFT code (8 atoms): 46 s on 16 vCPUs (Intel Xeon).", "melt, quench and vibrations of the glass with PET-MAD, 6 runs (110 atoms): 2,192 to 2,591 s each on 4 vCPUs (AMD EPYC).", "r²SCAN relaxation of the glass in our DFT code, 6 runs (110 atoms): 240 to 604 s each on 16 vCPUs (AMD EPYC, Intel Xeon).", "levels of the glass in our DFT code, once with HSE06 and twice with dielectric-dependent PBE0, 6 runs (110 atoms): 267 to 481 s each on 16 vCPUs (AMD EPYC, Intel Xeon).", "melt and quench of the insulator on the channel with PET-MAD, 10 runs (239 atoms): 715 to 1,659 s each on 16 vCPUs (AMD EPYC, Intel Xeon).", "r²SCAN relaxation of the stack in our DFT code, 10 runs (239 atoms): 242 to 901 s each on 16 vCPUs (Intel Xeon)."]}